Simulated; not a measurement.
{"formula": "LaYScZn", "space_group": "P4mm", "property": "magnetic moments under pressure", "method": {"name": "r²SCAN, from cells of slightly less and more volume with the shape and atoms relaxed, at 0 K", "program": "dft", "known_error": "In our tests of r²SCAN on three strongly magnetic metals, the net moment's fall with pressure was within 12% of the measured one in two of them, but three times too small in YFe₂, and in 29 crystals whose d ln m/d ln V was 1 or more, another meta-GGA found no magnetic order in half, and typically differed by a factor of two in the rest."}, "caution": "The crystal's structure or ground state is in some doubt; see the notes after the results.", "structure": {"cell": {"a": 3.545, "c": 8.474}, "sites": [["La", "1a", 0, 0, 0], ["Y", "1b", 0.5, 0.5, 0.3173], ["Sc", "1b", 0.5, 0.5, 0.7096], ["Zn", "1a", 0, 0, 0.5358]], "relaxed_in": "r²SCAN", "starting_structure": "a calculated one from the Alexandria database"}, "values": {"log_moment_slope_with_log_volume": 0.68, "hydrostatic_bulk_modulus_GPa": 45.8}, "ground_state": {"method": "r²SCAN", "program": "dft", "energy_above_hull_meV_per_atom": 53, "magnetic_order": "antiferromagnetic"}, "notes_on_the_results": {"notes": ["With 2% less and more volume (steps of 0.02 in ln V), and the shape and atoms relaxed, in the same magnetic order, the pressure changes by +0.95 and −0.88 GPa, which is a bulk modulus of 45.8 GPa. Each 1% of volume changes a by 0.33% and c by 0.33%.", "The integral of the spin density's size, which is 0.58 μB per atom, changes by −1.45% when squeezed and by +1.28% when stretched, so d ln m/d ln V is 0.68.", "The remaining notes are on the crystal's structure and ground state.", "DFT often gives a metal weak moments that the real one lacks, so this one's may not be real."]}, "run_times": {"this_property": ["r²SCAN relaxation in a fixed cell, 5 runs (8 atoms, 392 k-points, spin-polarised): from 21 s to 64 s (both of those: 3 steps) on 16 vCPUs, summing to 3.4 min."]}}